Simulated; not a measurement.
{"formula": "Ba2V2O7", "space_group": "P-1", "property": "core-level binding energy in X-ray photoemission", "of": {"line": "Ba 3d5/2"}, "method": {"name": "HSE06 without the valence electrons' spin–orbit coupling, with a core electron taken out of one atom in a supercell of 88 atoms, and the valence electrons relaxed (ΔSCF)", "program": "dft", "known_error": "In our tests without moments, this calculation in HSE06 put 15 measured lines of elements past Ti too low by 0.4 to 2.8 eV, and in our runs it put the 3d lines of Ba and Cs about 5 eV below estimates that add r²SCAN's shift to the metal's measured line, so only differences between one element's crystals should be set against measurements."}, "notes": ["The hole leaves the supercell charged. The DFT code adds 0.52 eV for its periodic images, with the electrons' permittivity of 3.3 to 3.5 that it gives in r²SCAN.", "Counted from the valence band's top, an energy tells as much of that top as of the atom's charge, and a spectrum that is counted from the Fermi level would lie higher.", "The sites of Ba are numbered as the structure lists them, and a value without a site is the mean over its atoms.", "The energies are the calculation's own, with no measured line to set their scale. In the supercell, the DFT code's search for a lower state of the electrons was off. Satellites, vibrations and surfaces are left out.", "The remaining notes are on the crystal's structure and ground state.", "In our tests on thirteen oxides of pentavalent V, the gap in r²SCAN was from 13% narrower than the measured one to 30% wider, and more often wider."], "caution": "The crystal's structure or ground state is in some doubt; see the notes after the results.", "values": {"binding_energy_from_the_valence_band_top_eV": 772.85, "binding_energy_from_the_valence_band_top_by_site_eV": {"Ba1": 772.85, "Ba2": 772.94, "Ba3": 772.94, "Ba4": 772.7}, "counted_from": "the valence band's top"}, "structure": {"cell": {"a": 7.337, "b": 7.343, "c": 13.572, "alpha": 80.78, "beta": 87.63, "gamma": 89.58}, "sites": [["Ba", "2i", 0.0863, 0.3308, 0.1576], ["Ba", "2i", 0.229, 0.741, 0.345], ["Ba", "2i", 0.3303, 0.2845, 0.8582], ["Ba", "2i", 0.3604, 0.8704, 0.6416], ["V", "2i", 0.1575, 0.8092, 0.0842], ["V", "2i", 0.172, 0.1962, 0.4134], ["V", "2i", 0.23, 0.4011, 0.6036], ["V", "2i", 0.433, 0.8026, 0.8942], ["O", "2i", 0.0049, 0.3233, 0.9541], ["O", "2i", 0.0078, 0.1196, 0.3478], ["O", "2i", 0.0563, 0.9517, 0.1535], ["O", "2i", 0.0911, 0.2853, 0.5249], ["O", "2i", 0.0935, 0.4419, 0.701], ["O", "2i", 0.2912, 0.6626, 0.1586], ["O", "2i", 0.2951, 0.3526, 0.3358], ["O", "2i", 0.2977, 0.9228, 0.9782], ["O", "2i", 0.2992, 0.6676, 0.8361], ["O", "2i", 0.3147, 0.0165, 0.4473], ["O", "2i", 0.3127, 0.598, 0.5393], ["O", "2i", 0.3975, 0.2603, 0.6536], ["O", "2i", 0.3973, 0.3173, 0.0477], ["O", "2i", 0.4803, 0.0331, 0.1957]], "relaxed_in": "r²SCAN", "starting_structure": "a calculated one from the Materials Project"}, "ground_state": {"method": "r²SCAN", "program": "dft", "energy_above_hull_meV_per_atom": 0, "magnetic_order": "none"}, "notes_on_the_results": {"notes": ["The same calculation in plain r²SCAN gives a mean of 776.51 eV. Part of that difference is the core's own, and alike in all of the element's crystals.", "The remaining notes are on the crystal's structure and ground state.", "Learned potentials relaxed some other structures of this formula and put them higher, and DFT didn't calculate them, so one may still be lower."]}, "run_times": {"this_property": ["HSE06 single point (44 atoms, 8 k-points): 5.4 min on 16 vCPUs (AMD EPYC).", "r²SCAN DFPT permittivity and Born charges with their ground state (44 atoms, 18 k-points): 6.8 min on 16 vCPUs (AMD EPYC).", "pydefect, image-charge correction: 3 s on 4 vCPUs (Intel Xeon).", "HSE06 ΔSCF core-level binding energy from a ground state and a spin-polarised core-hole run, 4 runs (88 atoms, 4 k-points): 40 to 42 min each on 32 vCPUs (AMD EPYC), summing to 2.7 h.", "r²SCAN single point (44 atoms, 8 k-points): 17 s on 4 vCPUs (AMD EPYC).", "r²SCAN ΔSCF core-level binding energy from a ground state and a spin-polarised core-hole run, 4 runs (88 atoms, 4 k-points): 70 to 87 s each on 16 vCPUs (AMD EPYC), summing to 5.2 min.", "Together these used 93 vCPU-hours."]}}